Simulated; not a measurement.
{"formula": "Na3Br2Cl", "space_group": "Immm", "property": "relaxed structure and formation energy", "method": {"name": "r²SCAN+rVV10", "program": "dft"}, "notes": ["A learned potential took the relaxation's first steps, and DFT finished it. No distortion of lower symmetry was looked for, except any that an order of spins or orbitals brings, so the crystal may be unstable against one.", "The hull is built from a list of measured and predicted phases of these elements, in the same method. Most of those were relaxed by a learned potential and then loosely by DFT, which in a few left the potential's cell as it was.", "A label such as Na1 counts that element's sites, in the structure's order.", "The formation energy is relative to bcc Na, solid Br₂ and Cl₂ molecules.", "Our list of phases has no other structure of this formula, so none was compared.", "The gap of a halide in r²SCAN+rVV10 is typically 25 to 35% too narrow, by our tests."], "structure": {"cell": {"a": 4.09, "b": 5.802, "c": 12.287}, "sites": [["Na", "2a", 0, 0, 0], ["Na", "4i", 0, 0, 0.3425], ["Br", "4j", 0.5, 0, 0.1678], ["Cl", "2d", 0.5, 0, 0.5]], "relaxed_in": "r²SCAN+rVV10", "before_relaxation": {"source": "a calculated one from the Alexandria database", "space_group": "Immm", "cell": {"a": 4.145, "b": 5.931, "c": 12.648}, "sites": [["Na", "2a", 0, 0, 0], ["Na", "4i", 0, 0, 0.3429], ["Br", "4j", 0.5, 0, 0.1677], ["Cl", "2d", 0.5, 0, 0.5]]}}, "values": {"formation_energy_eV_per_atom": -1.909, "energy_above_hull_meV_per_atom": 6, "cohesive_energy_eV_per_atom": 3.19, "band_gap_eV": 5.13, "gap_is_direct": true, "least_direct_gap_eV": 5.13, "density_g_per_cm3": 3.01, "volume_Å3_per_atom": 24.3, "magnetic_order": "none", "dimensions_of_bonding": 3, "is_polar": false, "nearest_neighbours_Å": {"Na–Cl": 2.82, "Na–Br": 2.9}, "neighbours": {"Na1": "2 Cl at 2.90 Å and 4 Br at 2.90 Å [NaCl₂Br₄ octahedron]", "Na2": "2 Cl at 2.82 Å and 4 Br (2 at 2.90 and 2 at 2.97 Å) [NaCl₂Br₄ octahedron]", "Br": "6 Na (4 at 2.90 and 2 at 2.97 Å)", "Cl": "6 Na (4 at 2.82 and 2 at 2.90 Å)"}, "shortest_distances_of_other_pairs_Å": {"Na–Na": 3.87}, "lowest_mixture_of_other_formulas": [{"formula": "NaBr", "space_group": "Fm-3m", "share_of_atoms": 0.667, "formation_energy_eV_per_atom": -1.8, "structure_is_from": "the Materials Project"}, {"formula": "NaCl", "space_group": "Fm-3m", "share_of_atoms": 0.333, "formation_energy_eV_per_atom": -2.147, "structure_is_from": "the Materials Project"}], "energy_above_that_mixture_meV_per_atom": 6}, "notes_on_the_results": {"notes": ["Through its 4 Br and 2 Cl, each Na shares edges with 12 Na, and corners with 6 Na (Na–Cl/Br–Na 175 to 180°).", "The relaxed crystal is itself among the listed phases, one from Alexandria.", "No moments survive from a start with parallel spins.", "The band gap is direct, at Γ."], "on_the_method": {"known_error": "On compounds with a large volume per atom in our tests, it missed measured formation enthalpies by 0.06 eV per atom and volumes by 1.7% on average. Its competing phases and elements may have used any of our builds. Put on one zero, their energies agreed within 0.13 meV per atom in nine of ten, but about one magnetic run in fifty ended in another state."}}, "run_times": {"relaxation_and_ground_state": ["The learned potential PET-MAD, first guess at the structure, which DFT may not use (6 atoms): 15 s on 4 vCPUs (AMD EPYC).", "r²SCAN+rVV10 single point, 2 runs (6 atoms): 9 s (243 k-points) and 10 s (64 k-points, spin-polarised) on 4 vCPUs (Intel Xeon).", "r²SCAN+rVV10 relaxation (6 atoms, 64 k-points, 5 steps): 10 s on 4 vCPUs (Intel Xeon).", "r²SCAN+rVV10 single point with band energies, 2 runs (6 atoms, 64 k-points): 6 s (bands at 4 k-points) and 17 s (bands at 91 k-points) on 4 vCPUs (Intel Xeon).", "Together these used 4.5 vCPU-minutes."]}}